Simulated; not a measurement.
{"formula": "Sr4SnRuO8", "space_group": "P4/mmm", "property": "optical response and colour of a metal", "method": {"name": "r²SCAN", "program": "dft", "known_error": "In our tests on 21 metals, its reflectance near 633 nm missed the measured one by 4 percentage points in the median, but by 19 to 28 in copper, TiN and AuAl₂, and in an earlier test by 38 in VN."}, "notes": ["The spectrum is that of independent particles, without local fields or spin–orbit coupling. The free electrons' damping isn't calculated, but taken as 0.1 eV. The transitions between bands are smeared by 0.1 eV, and their lifetimes, which would smooth peaks and dips, are left out.", "A reflectance is a flat surface's at normal incidence, and the colour is that of its mirror reflection in daylight. They and ε are means over polarisations. The film is free-standing and has that mean ε, and the sunlight is AM1.5G. The sphere is far smaller than the wavelength, and a value for a range is a mean over photon energy.", "These are the figures of the magnetic order that is given, and can change much with that order. The plasma energy and colour can be far off if the moments are false.", "The lowest plasmon is taken as the first energy at which ε₁ rises through zero with an ε₂ under 2, or under 5 if that zero is sharp. The strongest peak of energy loss can lie far higher.", "The remaining notes are on the crystal's structure and ground state.", "Without a U, r²SCAN can turn an insulating oxide or halide with moments into a metal.", "The magnetic orders were compared without spin–orbit coupling, which is strong on Ru, and can change which is lowest.", "r²SCAN can give a metal moments that are too large, or that the real one lacks, and can choose the wrong order."], "caution": "The crystal's structure or ground state is in some doubt; see the notes after the results.", "structure": {"cell": {"a": 3.975, "c": 12.648}, "sites": [["Sr", "2g", 0, 0, 0.3572], ["Sr", "2h", 0.5, 0.5, 0.1493], ["Sn", "1a", 0, 0, 0], ["Ru", "1d", 0.5, 0.5, 0.5], ["O", "2e", 0, 0.5, 0.5], ["O", "2f", 0, 0.5, 0], ["O", "2g", 0, 0, 0.1649], ["O", "2h", 0.5, 0.5, 0.3399]], "relaxed_in": "r²SCAN", "starting_structure": "a calculated one, made by putting other elements into a structure from the Materials Project or the Crystallography Open Database and relaxing it with the learned potential PET-OMat"}, "values": {"unscreened_plasma_energy_of_free_electrons_eV": 1.7, "least_unscreened_plasma_energy_over_polarisations_eV": 0.02, "polarisation_of_plasmon_and_onset": "across c", "lowest_plasmon_eV": 0.98, "interband_onset_eV": 2.24, "width_of_clear_window_above_plasmon_eV": 1.26, "reflectance_percent": {"450 nm": 15, "550 nm": 17, "633 nm": 13, "650 nm": 13}, "permittivity_at_633_nm": {"ε1": 4.5, "ε2": 0.16}, "interband_ε2": {"0.5 eV": 0.01, "0.75 eV": 0.0, "1 eV": 0.0, "1.25 eV": 0.0, "1.5 eV": 0.01, "2 eV": 0.11, "3 eV": 1.4, "5 eV": 1.4}, "colour_CIELAB": {"L*": 46, "a*": -6, "b*": 1, "C*": 6}, "sunlight_absorbed_by_an_opaque_piece_percent": 83, "daylight_through_a_10_nm_film_percent": 87, "width_of_hyperbolic_range_eV": 0.62, "absorption_of_a_small_sphere_in_water_um2_per_um3": {"400 to 700 nm": 4.8, "700 to 1350 nm": 0.91}, "mean_interband_ε2_from_800_to_2500_nm": 0.0}, "ground_state": {"method": "r²SCAN", "program": "dft", "energy_above_hull_meV_per_atom": 15, "magnetic_order": "ferromagnetic", "kind_of_order_is_decided_in_this_method": false}, "notes_on_the_results": {"notes": ["The free electrons' plasma energy is 1.70 eV (2.1 across c and 0.0 along c). The plasmon is given for light polarised across c, where the crystal conducts best. With the transitions between bands, the lowest plasmon lies at 0.98 eV, where that polarisation's ε₁ rises through zero and ε₂, with the free electrons' part, is 0.46. By axis, the lowest plasmons are: 0.98 eV across c and none under 8 eV along c.", "Up to 8 eV, the mean ε₂ of the transitions between bands has local peaks of 2.0 at 2.7 eV, 1.6 at 3.6 eV and 4.7 at 7.0 eV. For light polarised across c, the ε₂ of the transitions between bands first reaches 1 at 2.24 eV. It stays under 1 from the plasmon up to 2.24 eV, which is a clear window of 1.26 eV.", "At 633 nm, depending on the polarisation, it reflects 12% across c and 16% along c, a contrast of 4 points.", "Between 0.5 and 5 eV, a small sphere of it in water absorbs with its most prominent peak at 0.74 eV, where its cross-section for each volume is 50 μm² per μm³ and ε is −3.4 + 1.1i for the polarisation that absorbs most. The sphere's plasmon needs ε₁ near −3.5 and a small ε₂.", "From 0.3 eV, the lowest energy that is looked at, to 0.92 eV the crystal is hyperbolic: ε₁ is negative for one polarisation and positive for another, and in both larger in size than ε₂. The loss matters least at 0.57 eV, where ε is −8.7 + 2.3i across c and 4.7 + 0.00i along c. Its upper end is set by the negative ε₁, and just beyond it ε is −0.51 + 0.54i across c.", "The remaining notes are on the crystal's structure and ground state.", "The magnetic order is undecided, since the lowest states are too close to rank with confidence."]}, "run_times": {"this_property": ["r²SCAN single point with independent-particle optics (14 atoms, 512 k-points, 128-point k-mesh for the optics, 148 bands, k·p interpolation between the k-points, spin-polarised): 59 s on 16 vCPUs (AMD EPYC)."]}}